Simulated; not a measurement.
{"series": "ZrO2 with 2 La on cation sites and 1 anion vacancy, in a cell of 32 formula units, as a (111) film", "what_changes": "the strain", "about": "These values are gathered from the members' own records, and the series may have further members that aren't given here. A pair of members is compared in the methods that have both. The methods disagree on it if two put it in opposite orders, each by more than any stated margin, and it's otherwise too close to tell if one is within that margin. Signs are counted likewise. A percentage is null where the mean size is within the margin. Agreement between methods doesn't show that they're right.", "quantities": [{"quantity": "the monoclinic (P2₁/c) phase's energy over that of the polar phase in the film's named orientation, in meV per formula unit"}, {"quantity": "the tetragonal (P4₂/nmc) phase's energy over that of the polar phase in the film's named orientation, in meV per formula unit"}, {"quantity": "the best-oriented polar phase's energy over that of the polar phase in the film's named orientation, in meV per formula unit"}, {"quantity": "the polar phase's gap, in eV", "methods_and_checks": ["DFT, from structures that the learned potential PET-MAD proposed. Each semilocal functional has its own relaxations, and any other method is a single point on those of r²SCAN+rVV10. A film is a bulk cell, strained from its own composition's stress-free polar phase. The gap counts a defect's level. The nearest checks against measurements follow. The HSE06 gap, against a film of Hf0.5Zr0.5O2: 6% too high on 1 value (mark 10%). This met our marks."], "agreement": {"margin": 0.03, "all methods": {"on_each_pair's_order": {"agree": 8, "disagree": 0, "too_close_to_tell": 7}}, "r²SCAN against r²SCAN+rVV10": {"on_each_pair's_order": {"agree": 8, "disagree": 0, "too_close_to_tell": 7}, "mean_difference": 0.0517, "mean_absolute_difference_as_percent_of_the_mean_size": 1.3}, "HSE06 against r²SCAN+rVV10": {"on_each_pair's_order": {"agree": 8, "disagree": 0, "too_close_to_tell": 7}, "mean_difference": 1.08, "mean_absolute_difference_as_percent_of_the_mean_size": 27.7}, "PBEsol against r²SCAN+rVV10": {"on_each_pair's_order": {"agree": 4, "disagree": 0, "too_close_to_tell": 6}, "mean_difference": -0.444, "mean_absolute_difference_as_percent_of_the_mean_size": 11.5}, "LDA against r²SCAN+rVV10": {"on_each_pair's_order": {"agree": 4, "disagree": 0, "too_close_to_tell": 6}, "mean_difference": -0.462, "mean_absolute_difference_as_percent_of_the_mean_size": 11.9}}}, {"quantity": "the barrier to uniform reversal by the tetragonal structure, in meV per formula unit"}, {"quantity": "the barrier to uniform reversal across the cation planes, in meV per formula unit"}, {"quantity": "the barrier on the lowest free path found, in meV per formula unit"}, {"quantity": "the polarisation that reverses by the tetragonal structure, in μC/cm²", "methods_and_checks": ["DFT, from structures that the learned potential PET-MAD proposed. Each semilocal functional has its own relaxations, and any other method is a single point on those of r²SCAN+rVV10. A film is a bulk cell, strained from its own composition's stress-free polar phase. The nearest checks against measurements follow, for r²SCAN+rVV10. The polarisation by the tetragonal route, against spontaneous ones inferred from Y-doped HfO2 films: 12% off on 3 values (mark 20%). This met our marks. That polarisation, against √3 times the remanent one of (111) HfO2 films with Ce, Y or Zr: 2.1 times as large on 5 values (mark 20%); the changes are 46% off; 2 of 2 go the right way. This missed our marks. A remanent value counts only the part of a film that is polar and switches."], "agreement": {"margin": 0.3, "all methods": {"on_each_pair's_order": {"agree": 5, "disagree": 0, "too_close_to_tell": 1}}, "PBEsol against r²SCAN+rVV10": {"on_each_pair's_order": {"agree": 5, "disagree": 0, "too_close_to_tell": 1}, "mean_difference": 0.925, "mean_absolute_difference_as_percent_of_the_mean_size": 2.1}, "r²SCAN against r²SCAN+rVV10": {"on_each_pair's_order": {"agree": 2, "disagree": 0, "too_close_to_tell": 1}, "mean_difference": -1.83, "mean_absolute_difference_as_percent_of_the_mean_size": 4.1}, "LDA against r²SCAN+rVV10": {"on_each_pair's_order": {"agree": 3, "disagree": 0}, "mean_difference": 1.93, "mean_absolute_difference_as_percent_of_the_mean_size": 4.5}}}, {"quantity": "the polarisation that reverses across the cation planes, in μC/cm²", "methods_and_checks": ["DFT, from structures that the learned potential PET-MAD proposed. Each semilocal functional has its own relaxations, and any other method is a single point on those of r²SCAN+rVV10. A film is a bulk cell, strained from its own composition's stress-free polar phase. The nearest checks against measurements follow, for r²SCAN+rVV10. The polarisation by the tetragonal route, against spontaneous ones inferred from Y-doped HfO2 films: 12% off on 3 values (mark 20%). This met our marks. That polarisation, against √3 times the remanent one of (111) HfO2 films with Ce, Y or Zr: 2.1 times as large on 5 values (mark 20%); the changes are 46% off; 2 of 2 go the right way. This missed our marks. A remanent value counts only the part of a film that is polar and switches."], "agreement": {"margin": 0.3, "all methods": {"on_each_pair's_order": {"agree": 13, "disagree": 0, "too_close_to_tell": 2}}, "r²SCAN against r²SCAN+rVV10": {"on_each_pair's_order": {"agree": 14, "disagree": 0, "too_close_to_tell": 1}, "mean_difference": 1.85, "mean_absolute_difference_as_percent_of_the_mean_size": 2.8}, "PBEsol against r²SCAN+rVV10": {"on_each_pair's_order": {"agree": 9, "disagree": 0, "too_close_to_tell": 1}, "mean_difference": 0.5, "mean_absolute_difference_as_percent_of_the_mean_size": 0.8}, "LDA against r²SCAN+rVV10": {"on_each_pair's_order": {"agree": 8, "disagree": 0, "too_close_to_tell": 2}, "mean_difference": 0.56, "mean_absolute_difference_as_percent_of_the_mean_size": 0.8}}}]}